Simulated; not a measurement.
{"formula": "Pu2ClF6", "space_group": "Immm", "property": "plasma frequency and Fermi velocity", "method": {"name": "r²SCAN+U (U = 1 eV on Pu)", "program": "The DFT code and BoltzTraP2 26.3.1", "known_error": "In our tests on 28 metals, its plasma frequencies missed the measured ones by 13% in the median and were mostly too high, most of all in the magnets Fe and FeSn, at 1.7 and 2.6 times the measured."}, "notes": ["BoltzTraP2 interpolated the bands from 645 irreducible k-points. The sums over the Fermi surface are at 300 K, without spin–orbit coupling. The plasma frequency is Drude's, unscreened. All electrons are taken to have one mean free path λ, which isn't calculated. Correlations that make electrons heavier are left out.", "In reality an actinide's 5f bands are much changed by spin–orbit coupling and by correlation, which are left out, so these figures are only a rough guide wherever those bands reach the Fermi level.", "These figures depend on the U, and this method can leave a real Mott insulator metallic.", "These are the figures of the magnetic order that is given, and can change much with that order.", "The remaining notes are on the crystal's structure and ground state.", "r²SCAN+U can choose the wrong magnetic order, or give one to a crystal that really has none."], "caution": "Some of these results are doubtful; see the notes after them.", "values": {"plasma_frequency_eV": 0.44, "rms_fermi_velocity_1e5_m_per_s": 0.43, "resistivity_times_mean_free_path_1e-16_ohm_m2": 116, "lowest_plasma_frequency_eV": 0.08, "highest_plasma_frequency_eV": 0.66, "resistivity_times_mean_free_path_along_best_axis_1e-16_ohm_m2": 52.5, "resistivity_times_mean_free_path_along_worst_axis_1e-16_ohm_m2": null, "spin_polarisation_of_current_percent": 100}, "structure": {"cell": {"a": 4.11, "b": 7.22, "c": 9.284}, "sites": [["Pu", "4i", 0, 0, 0.2919], ["Cl", "2a", 0, 0, 0], ["F", "4h", 0, 0.1682, 0.5], ["F", "8l", 0, 0.3328, 0.2164]], "relaxed_in": "r²SCAN+U (U = 1 eV on Pu)", "starting_structure": "a calculated one from the Alexandria database"}, "ground_state": {"method": "r²SCAN+U", "program": "dft", "energy_above_hull_meV_per_atom": 25, "magnetic_order": "ferromagnetic", "kind_of_order_is_decided_in_this_method": false}, "notes_on_the_results": {"notes": ["The plasma frequency is 0.66 eV along c, 0.36 along a and 0.08 along b, with a root mean square of 0.44.", "The resistivity times λ is 52.5 × 10⁻¹⁶ Ω m² along c, 154 along a and 2700 along b, with a harmonic mean of 116. A product of over 999 isn't given as a value, since it is only rough, and the k-mesh's noise can make it far too low.", "The mean plasma frequency is 0.44 eV for the majority spin and 0.00 eV for the minority spin, which add in squares. In these sums the two spins have 0.61 and 0.00 states per eV and atom. With one relaxation time, the current's spin polarisation is 100%, in favour of the majority spin.", "A plasma frequency under 0.2 eV may be mostly the k-mesh's noise.", "The remaining notes are on the crystal's structure and ground state.", "The ground state's moments on plutonium are the spins alone, without the orbital moments that spin–orbit coupling brings. The real moments on plutonium, and their order, may be quite different, or they may vanish.", "The magnetic order is undecided, since the lowest states are too close to rank with confidence.", "An order of the f orbitals shifts atoms by up to 0.05 Å, which is averaged out in the structure that is given.", "The crystal comes out as a metal with its U, which suits insulators: a U favours moments, and an order of charges or orbitals that would open a gap can be missed."]}, "run_times": {"this_property": ["r²SCAN+U single point with band energies, 5 runs (9 atoms, 720 k-points, spin-polarised): from 59 s (bands at 244 k-points) to 3.6 min (bands at 98 k-points) on 16 vCPUs, summing to 8.5 min.", "BoltzTraP2, band interpolation and Boltzmann transport, 3 runs (9 atoms, 2 bands): from 2 s (98 irreducible k-points) to 5 s (645 irreducible k-points) on 4 vCPUs (AMD EPYC), summing to 10 s.", "Together these used 2.3 vCPU-hours."]}}